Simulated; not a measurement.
{"formula": "TmPdAs", "space_group": "Pnma", "property": "barrier to an atom's migration", "of": {"atom": "Tm", "mechanism": "vacancy", "path": "the easiest"}, "method": {"name": "r²SCAN in a supercell, on paths from nudged elastic bands in the learned potential PET-OMat", "program": "Our DFT code, with UPET 0.3.1 and ASE 3.30 for the paths", "known_error": ""}, "notes": ["The barrier is the least energy, above the lowest form of one isolated vacancy, at which the hops that were found join into an endless path. The energy to make the vacancy, its binding to other defects, and zero-point motion are left out.", "The supercell has 48 atoms and repeats every 10.5 Å, with the crystal's lattice held. The vacancy is neutral, since the crystal comes out as a metal. If the real one has a gap, its vacancy may be charged, and have another barrier.", "The potential's own figures and the size corrections come from structures that the learned potential PET-OMat relaxed and DFT didn't. The potential was trained on PBE.", "Only hops between Tm's own sites were tried, though in an alloy a path through another element's may be lower.", "Each energy has its own size correction, for the strain between the defect and its periodic copies, which the potential finds in a cell of 288 atoms.", "The search follows a limited number of forms and hops, and can miss a lower path.", "Fixed settings of the search for hops, unless a run says otherwise: BFGS relaxes the defect's forms to 0.015 eV/Å or for 150 steps, whichever comes first. Each hop is first relaxed halfway along, in up to 5 of the roomiest ways past the atoms in between. Only hops that may bear on a barrier, and a few more, get a band, by one of those ways. Another way gets one only if its middle lies below that band's top, so a lower way can be missed. A band starts with 5 to 9 images between its ends, and has springs of 1 eV/Å² and the improved tangent. FIRE moves it to 0.3 eV/Å or for 25 steps, and then, with its top image climbing and looser limits for the others, to 0.04 eV/Å or for 80 steps. A band that passes a resting place is split there. A top image that hasn't settled is then moved on its own, by BFGS. A hop is given up if its ends relax to other places, if over 0.12 eV/Å is left on its top image, or if an atom jumps over 2.2 Å between images. In a larger cell BFGS relaxes each form and saddle to 0.01 eV/Å or for 110 steps, with a saddle kept from moving along its unstable mode, or along its band if none is found. It counts as lost there if its fastest atom's distance to one of its 4 nearest neighbours changes by over 0.3 Å. Any band still running 120 minutes into the search is stopped, and so is any relaxation at 180 minutes.", "Fixed settings of the denser bands in PET-OMat: up to 12 hops that still have no saddle, and may decide the easiest path or the barrier that was asked for, get such bands from two starts, and keep the lower. Those have 7 to 35 images between their ends, whatever number the run has set, and springs of 5 eV/Å². FIRE moves them whole for up to 250 steps, and only then do their top images climb, by BFGS. They are given up 220 minutes into the search, and in this potential the search's other two limits on time are 180 minutes longer than usual.", "Fixed settings of DFT's correction of a hop: it takes up to 10 quasi-Newton steps, which start from the potential's force constants and move no atom over 0.2 Å. They end once the next is predicted to change the energy by under 0.02 eV, or 0.06 after the last that is allowed, and that change is added. A saddle whose first forces reach 0.15 eV/Å (rms) is also tested by a step off it, if any step is left.", "The remaining notes are on the crystal's structure and ground state.", "Tm is calculated as trivalent, with its 4f electrons held in the core, so their moment and levels are left out. Its PAW file is pslibrary's, regenerated with an added f projector that was set by agreement with VASP."], "caution": "Some of these results are doubtful; see the notes after them.", "structure": {"cell": {"a": 6.972, "b": 4.054, "c": 7.869}, "sites": [["Tm", "4c", 0.035, 0.25, 0.1924], ["Pd", "4c", 0.1399, 0.25, 0.5634], ["As", "4c", 0.2426, 0.25, 0.8791]], "relaxed_in": "r²SCAN", "starting_structure": "a calculated one from the Materials Project"}, "values": {"barrier_eV": 1.83, "path_crosses_the_crystal": "along a", "hops_calculated_in_DFT": [{"between": "two Tm sites", "length_Å": 3.6, "direction": "in the ac plane", "saddle_above_the_lowest_form_eV": 1.83}, {"between": "two Tm sites", "length_Å": 3.68, "saddle_above_the_lowest_form_eV": 2.14}], "neighbours_of_the_moving_atom": {"at_the_limiting_saddle": "3 As at 2.67 to 2.78 Å and 3 Pd at 2.69 to 3.01 Å", "nearest_other_atom_there": "Pd at 3.16 Å", "nearest_As_there_had_they_not_moved": "2.43 to 2.62 Å", "nearest_As_when_it_is_on_its_lattice_site": "5 at 2.86 to 2.94 Å"}, "size_correction_in_the_barrier_eV": -0.09, "by_the_learned_potential_alone": {"barrier_eV": 2.17, "energies_along_the_limiting_hop_without_size_correction_eV": [0.0, 0.1, 0.84, 1.76, 2.26, 1.8, 0.8, 0.09, 0.01], "limiting_hop_bows_by_Å": 0.3}}, "ground_state": {"method": "r²SCAN", "program": "our DFT code", "energy_above_hull_meV_per_atom": 8, "magnetic_order_without_4f_moments": "none"}, "notes_on_the_results": {"notes": ["On the potential's vacancy and saddle, r²SCAN found forces of 0.12 eV/Å (rms). Relaxing them in r²SCAN moved atoms by up to 0.08 Å. That took 1 step for the vacancy and 1 step for the saddle.", "Of 4 candidate hops, the potential has a finished band for 2. The search dropped 1 of the 4 beforehand, for lying over about 5 eV halfway or for sliding to another resting place. Those with no finished band include one of 4.05 Å along b, whose roughly relaxed middle lies at 3.49 eV.", "Joining hops into one network in all three directions takes 2.14 eV, by a calculation that rests partly on structures which only the potential relaxed.", "To the potential this lattice is squeezed, with a mean pressure of 2.4 GPa, which can shift its own values.", "In the supercell the potential has 2.26 eV for the saddle that limits its own easiest path, and on the same structures, with no atom moved, a second potential, MACE-MPA-0, has 1.99 eV.", "The remaining notes are on the crystal's structure and ground state.", "Learned potentials relaxed some other structures of this formula and put them higher, and DFT didn't calculate them, so one may still be lower.", "The ground state's bands, in r²SCAN, touch or overlap only slightly, and that functional can close a real gap."]}, "run_times": {"this_property": ["The learned potential PET-OMat, relaxations and nudged elastic bands for a vacancy's hops, then single points of the smaller cell in MACE-MPA-0 (47 atoms, at least 2 paths, minima and saddles relaxed again with 287 atoms): 1.8 min on 16 vCPUs (AMD EPYC).", "The learned potential PET-OMat, finite-difference Hessian to precondition DFT's steps, 3 runs (47 atoms): 27 to 30 s each on 4 vCPUs, summing to 85 s.", "Our DFT code, r²SCAN single point, 6 runs (47 atoms, 4×4×4 k-mesh): 83 s to 3.2 min each on 16 vCPUs (Intel Xeon), summing to 14 min.", "Together these used 4.3 vCPU-hours."]}}